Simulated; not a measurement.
{"formula": "CuC2N3", "space_group": "Cmcm", "property": "point defect", "of": {"defect": "N vacancy", "site": ["N", "4c", 0, 0.2846, 0.25]}, "method": {"name": "DD-RSH-CAM supercell at one k-point, with the atoms held where r²SCAN+rVV10 left them after a search in PBEsol, and corrected for its size", "program": "VASP 6.6.1, with our DFT code for the band gap and the permittivities, and pydefect 0.10.1 for the correction", "known_error": "Seven anion vacancies' levels were 0.2 eV from measured ones on average."}, "notes": ["Charges from +3 to −1 were calculated, in a supercell of 108 atoms whose images lie 10.1 Å apart. There, at one mean-value k-point, away from Γ, VASP relaxed 14 defect structures with PBEsol, and then, with r²SCAN+rVV10, the best at each charge that the defect held. A relaxation stops, often at its first step in the second functional, once it is predicted to gain under 4 meV more in the first or 8 meV in the second, and that gain is counted. One that runs out of steps may have up to 50 meV left. The size correction (after Kumagai and Oba) uses a static permittivity of 4.1 to 8.4 by axis. Of two sites it is on the one that is lowest at a charge of +3, by 0.44 eV in PBEsol. Its other charges were started only there, and on another site its levels may differ.", "The remaining notes are on the crystal's structure and ground state.", "The gap in r²SCAN+rVV10 is typically 20 to 30% too narrow, by our tests."], "caution": "Some of these results are doubtful; see the notes after them.", "structure": {"cell": {"a": 3.37, "b": 5.791, "c": 15.611}, "sites": [["Cu", "4a", 0, 0, 0], ["C", "8f", 0, 0.1842, 0.1767], ["N", "4c", 0, 0.2846, 0.25], ["N", "8f", 0, 0.1197, 0.1059]], "relaxed_in": "r²SCAN+rVV10", "starting_structure": "a calculated one from the Materials Cloud three-dimensional crystals database, as copied in the data set Massive Atomic Diversity"}, "values": {"host_band_gap_eV": 4.79, "stable_charges": [1, 0, -1], "transition_levels": [{"charges": "+1/0", "above_valence_band_eV": 2.7, "below_conduction_band_eV": 2.09}, {"charges": "0/-1", "above_valence_band_eV": 3.41, "below_conduction_band_eV": 1.38}]}, "ground_state": {"method": "r²SCAN+rVV10", "program": "our DFT code", "energy_above_hull_meV_per_atom": 346, "magnetic_order": "none"}, "notes_on_the_results": {"notes": ["VASP then ran DD-RSH-CAM on three of the defect's structures and on the perfect cell, with the atoms held. Those are the states that were stable in r²SCAN or might become so, and the hybrid hasn't tested any other charge. The valence-band top is the perfect cell's highest level, moved by r²SCAN's step from its k-point to the true top, and the gap of 4.8 eV is DD-RSH-CAM's by our DFT code. DD-RSH-CAM's share of exact exchange falls from 100% at short range to 23% at long range, which is the inverse of the crystal's electronic permittivity, and is half way between at 0.4 Å. In our tests DD-RSH-CAM gives Cu₂O its measured gap, but makes those of CuCl, CuBr and CuI 0.5 to 0.8 eV too wide.", "As the Fermi level rises through the gap, the defect's charge goes from +1 to 0, then −1. (+1/0) lies 2.70 eV above the valence-band top and 2.09 eV below the conduction-band bottom. (0/−1) lies 3.41 eV above the valence-band top and 1.38 eV below the conduction-band bottom.", "Counting from the valence-band top, the study from r²SCAN+rVV10's energies, in HSE06's gap of 3.4 eV, has (+1/0) at 1.78 eV; (0/−1) at 2.47 eV. That puts (+1/0) 1.62 eV and (0/−1) 0.93 eV below HSE06's conduction-band bottom.", "At a charge of +1, its 2 nearest C (at first 1.28 Å away) move by under 0.05 Å on average. At a charge of 0, with one unpaired electron and 74% of the atoms' spin on two N, its 2 nearest C (at first 1.28 Å away) move about 0.15 Å inwards. At a charge of −1, its 2 nearest C (at first 1.28 Å away) move about 0.25 Å outwards.", "At a charge of +1, DD-RSH-CAM leaves a force of 2.0 eV/Å, net of any in the perfect cell, on an atom, so that state might gain up to some tenths of an eV by relaxing."]}, "run_times": {"this_property": ["Our DFT code, r²SCAN DFPT permittivity and Born charges with their ground state (12 atoms, 128 k-points, further k-points of its own for the field's response): 31 s on 4 vCPUs (AMD EPYC 9R45).", "Our DFT code, RPA@r²SCAN dielectric matrix at one q-point with its ground state (12 atoms, 9 k-points, 635 empty bands, 150 eV screening cutoff): 13 s on 16 vCPUs (Intel Xeon).", "Our DFT code, DD-RSH-CAM single point (12 atoms, 60 k-points): 9.7 min on 16 vCPUs (AMD EPYC).", "Our DFT code, DD-RSH-CAM's screened stand-in single point with band energies (12 atoms, 60 k-points, bands at 2 k-points): 14 min on 16 vCPUs (AMD EPYC).", "Our DFT code, r²SCAN single point, 2 runs (12 atoms): 7 s (288 k-points) and 9 s (60 k-points) on 4 vCPUs.", "Our DFT code, r²SCAN single point with band energies, 3 runs (12 atoms): from 5 s (60 k-points, bands at 12 k-points) to 13 s (60 k-points, bands at 106 k-points) on 4 vCPUs (Intel Xeon 6975P-C), summing to 28 s.", "Our DFT code, HSE06 single point with band energies (12 atoms, 60 k-points, bands at 2 k-points): 10 min on 16 vCPUs (AMD EPYC).", "Our DFT code, r²SCAN DFPT Γ-point phonons, permittivity and Born charges with their ground state (12 atoms, 128 k-points, further k-points of its own for the field's response): 2.3 min on 4 vCPUs (Intel Xeon Platinum 8488C).", "pydefect, finite-size charge corrections, 16 runs: 2 to 3 s each on 4 vCPUs, summing to 43 s.", "Its runs, timed or not, include those on the perfect crystal, and the semilocal search for the defect's structures."]}}